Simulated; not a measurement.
{"formula": "ScFeRh2", "space_group": "P4/mmm", "property": "plasma frequency and Fermi velocity", "method": {"name": "r²SCAN", "program": "The DFT code and BoltzTraP2 26.3.1", "known_error": "In our tests on 28 metals, its plasma frequencies missed the measured ones by 13% in the median and were mostly too high, most of all in the magnets Fe and FeSn, at 1.7 and 2.6 times the measured."}, "notes": ["BoltzTraP2 interpolated the bands from 420 irreducible k-points. The sums over the Fermi surface are at 300 K, without spin–orbit coupling. The plasma frequency is Drude's, unscreened. All electrons are taken to have one mean free path λ, which isn't calculated. Correlations that make electrons heavier are left out.", "These are the figures of the magnetic order that is given, and can change much with that order.", "The remaining notes are on the crystal's structure and ground state.", "r²SCAN puts the magnetic metals Cr, Fe and Co too low in energy beside many of their compounds, so one that has been made can seem unstable, most of all where that element is among its competing phases.", "r²SCAN can give a metal moments that are too large, or that the real one lacks, and can choose the wrong order."], "caution": "The crystal's structure or ground state is in some doubt; see the notes after the results.", "structure": {"cell": {"a": 4.301, "c": 3.196}, "sites": [["Sc", "1a", 0, 0, 0], ["Fe", "1c", 0.5, 0.5, 0], ["Rh", "2e", 0, 0.5, 0.5]], "relaxed_in": "r²SCAN", "starting_structure": "a calculated one from the Alexandria database"}, "values": {"plasma_frequency_eV": 2.97, "rms_fermi_velocity_1e5_m_per_s": 3.65, "resistivity_times_mean_free_path_1e-16_ohm_m2": 23.2, "lowest_plasma_frequency_eV": 2.93, "highest_plasma_frequency_eV": 3.04, "resistivity_times_mean_free_path_along_best_axis_1e-16_ohm_m2": 19.7, "resistivity_times_mean_free_path_along_worst_axis_1e-16_ohm_m2": 25.5}, "ground_state": {"method": "r²SCAN", "program": "dft", "energy_above_hull_meV_per_atom": 35, "magnetic_order": "antiferromagnetic", "kind_of_order_is_decided_in_this_method": false}, "notes_on_the_results": {"notes": ["The plasma frequency is 2.93 eV in the ab plane and 3.04 along c, with a root mean square of 2.97. On their own k-mesh, these sums have 0.37 states per eV and atom at the Fermi level.", "The resistivity times λ is 25.5 × 10⁻¹⁶ Ω m² in the ab plane and 19.7 along c, with a harmonic mean of 23.2.", "The remaining notes are on the crystal's structure and ground state.", "The magnetic order is undecided, since the lowest states are too close to rank with confidence."]}, "run_times": {"this_property": ["r²SCAN single point with band energies, 5 runs (8 atoms, 1,782 k-points, spin-polarised): from 18 s to 54 s (both of those: bands at 320 k-points) on 16 vCPUs, summing to 3.0 min.", "BoltzTraP2, band interpolation and Boltzmann transport, 3 runs (8 atoms, 18 bands): from 8 s (80 irreducible k-points) to 10 s (420 irreducible k-points) on 4 vCPUs (Intel Xeon), summing to 26 s.", "Together these used 49 vCPU-minutes."]}}